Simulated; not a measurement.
{"formula": "Np2ZrS6", "space_group": "C2/m", "property": "refractive index and optical absorption", "method": {"name": "r²SCAN+rVV10 by independent particles, moved to HSE06's gap, without excitons, local fields, phonons or spin–orbit coupling", "program": "dft", "known_error": "We have no test on magnets, and in our tests on 54 other crystals with direct gaps over 1.2 eV, it missed the refractive index measured below the gap by 3% on average."}, "notes": ["In a magnet one shift for all transitions is crude, and those within an ion's own shell, which colour many such crystals, are missing. With Np, spin–orbit coupling could lower the edge by anything from almost nothing to about 1.2 eV, and no value from this spectrum is corrected for that. If p, d or f levels of Np form a band edge, spin–orbit coupling mixes them, which can brighten a weak or forbidden transition, though not one that parity forbids, and can shrink the spread between polarisations. r²SCAN+rVV10 misplaces the f levels of Np, so the transitions from or to them are unreliable.", "Spin–orbit coupling, which is left out, splits a partly filled f shell, and may change the gap and this spectrum markedly.", "The onsets share the error of HSE06's gap. We have no test on such magnets, and in our tests on four magnetic dioxides of actinides HSE06 missed the measured gap by 0.3 eV on average.", "The remaining notes are on the crystal's structure and ground state.", "A partly filled 5f shell has several states in r²SCAN, and a calculation can end in one that is up to 0.1 eV per atom above the lowest, with another gap and another ranking of the magnetic orders.", "The ground state's moments on neptunium are the spins alone, without the orbital moments that spin–orbit coupling brings. The real moments on neptunium, and their order, may be quite different, or they may vanish.", "r²SCAN puts the filled 5f levels of neptunium too high and the empty ones too low, so the real gap may be much wider than r²SCAN's.", "r²SCAN+rVV10 can choose the wrong magnetic order, or give one to a crystal that really has none."], "caution": "The crystal's structure or ground state is in some doubt; see the notes after the results.", "values": {"refractive_index_at_long_wavelengths": 2.86, "electronic_permittivity": 8.19, "refractive_index_at_589_nm": 3.66, "refractive_index_at_589_nm_by_polarisation": {"at 32° from c": 3.25, "at 33° from a": 3.66, "along b": 4.03}, "birefringence_at_long_wavelengths": 0.319, "birefringence_at_589_nm": 0.785, "abbe_number": null, "onset_of_direct_absorption_at_1_per_μm_eV": 1.93, "onset_above_band_gap_eV": 0.1, "onset_of_direct_absorption_at_10_per_μm_eV": 2.08, "direct_absorption_at_589_nm_per_μm": 12, "efficiency_of_an_ideal_solar_cell_0.5_μm_thick_by_direct_absorption_percent": 23.0}, "structure": {"cell": {"a": 15.441, "b": 3.957, "c": 7.005, "beta": 90.8}, "sites": [["Np", "4i", 0.3108, 0, 0.7289], ["Zr", "2a", 0, 0, 0], ["S", "4i", 0.1653, 0, -0.0023], ["S", "4i", 0.1616, 0, 0.5177], ["S", "4i", 0.4867, 0, 0.7603]], "relaxed_in": "r²SCAN+rVV10", "starting_structure": "a calculated one from the Alexandria database"}, "ground_state": {"method": "r²SCAN+rVV10", "program": "dft", "energy_above_hull_meV_per_atom": 88, "magnetic_order": "antiferromagnetic", "kind_of_order_is_decided_in_this_method": false}, "notes_on_the_results": {"notes": ["Every transition is moved up by 0.84 eV, which makes the least direct gap 1.90 eV, as in HSE06. The band gap in HSE06 is 1.83 eV, and without phonons nothing is absorbed between the two.", "The transition across r²SCAN+rVV10's least direct gap is forbidden or nearly so: its Kane energy 2|p|²/m is under 0.01 eV. The first transition at that point whose mean Kane energy is 1 eV or more lies 2.76 eV higher.", "Some polarisation reaches 1 per μm at 1.90 eV, and at 1.98 eV all of them do, a spread of 0.08 eV. The first polarisation lies along b and the last at 36° from a, 90° apart.", "Up to 9 eV, the mean ε₂, smoothed by 0.1 eV, has peaks of 8.6 at 4.1 eV and 7.9 at 4.8 eV.", "Light of 589 nm lies above the direct gap, so the index there is the real part of a complex one, which we haven't tested and which can change fast with the wavelength. The mean index doesn't rise from 656 nm to 486, where it is 3.41 and 3.20, so it has no Abbe number.", "Sunlight (AM1.5G) offers 18.9 mA/cm² above the band gap of 1.83 eV, of which a film 500 nm thick on a mirror, with no reflection at its front, absorbs 16.4 by direct transitions. With only the radiative loss of a perfect absorber with that gap, a film's efficiency would be 23.0%.", "The remaining notes are on the crystal's structure and ground state.", "The crystal's relaxation moved far from the starting structure.", "The crystal's strongest bonds, judged by their lengths, formed layers before its relaxation, and now form a three-dimensional network.", "The magnetic order is undecided, since the lowest states are too close to rank with confidence.", "The gap depends on the order: in r²SCAN+rVV10 and on the same k-points, another state, with a net moment of 6.0 μB per formula unit, has a gap that is 0.16 eV narrower."]}, "run_times": {"this_property": ["HSE06 single point with band energies, 2 runs (18 atoms, 20 k-points, bands at 6 k-points, spin-polarised): 12 to 15 min each on 16 vCPUs (Intel Xeon).", "PBEsol+U single point, 2 runs (18 atoms, 12 k-points, spin-polarised): 19 s to 2.5 min each on 4 vCPUs (Intel Xeon).", "PBEsol+U search for the lowest filling of the orbitals (18 atoms, 12 k-points, spin-polarised, light settings): 84 s on 4 vCPUs (Intel Xeon).", "r²SCAN+rVV10 single point with independent-particle optics, 2 runs (18 atoms, 96 k-points, spin-polarised): 2.2 min (1 k-point for the optics, 85 empty bands) and 24 min (137 empty bands, k·p interpolation between the k-points) on 16 vCPUs (Intel Xeon).", "Together these used 14 vCPU-hours."]}}